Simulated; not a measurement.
{"formula": "BaAlSiH", "space_group": "P3m1", "property": "lattice thermal conductivity", "of": {"temperature_K": 600}, "method": {"name": "the phonons' Boltzmann equation with three-phonon, four-phonon and isotope scattering, and wave-like tunnelling between branches, on forces from r²SCAN", "program": "The DFT code, phono3py 4.13 and FourPhonon 1.3, with our own scripts for the force constants", "known_error": "In our test of r²SCAN near 300 K on 44 crystals that are bonded in three dimensions, it lay typically 13% above single crystals' measured values and 50% above polycrystals', and one in ten was off by a factor of 2. None of those was a metal or a magnet, or held hydrogen."}, "notes": ["The crystal is taken as perfectly ordered, and any mixing of its elements on one kind of site, as in a solid solution, would usually lower the conductivity, and greatly if their masses differ widely.", "The conductivity is a mean over directions, for the perfect lattice as it is at 0 K, whether or not that survives to this temperature.", "The force constants were fitted to the forces in 150 randomly displaced supercells, with Born charges found by perturbation theory with r²SCAN.", "The strongest bonds set the cubic forces' share, which says little of a loosely held atom.", "The carriers' medians are weighted by the heat that each mode carries, and that of the free path needn't be the product of the other two. These medians follow whichever modes still carry the heat, so more scattering can raise them.", "Branches are counted from the lowest at each wavevector.", "The phonons' mesh has 3,757 wavevectors, and a listed mode's share of the heat is that of all its equivalent wavevectors together. The modes nearest Γ also stand for the longer waves that the mesh misses, so their shares, and those of the lowest frequencies, depend on the mesh.", "Tunnelling between branches is in the conductivity, and is left out of the shares of the heat and of the medians.", "The grains' walls are taken to scatter every phonon. The values by axis within one grain include tunnelling.", "Hydrogen's zero-point motion is large, and its effect on the force constants is left out. In our test, r²SCAN gave LiH 1.5 times its measured conductivity, and NaH 3 times a pressed pellet's.", "Wavevectors q are in the reciprocal axes of the conventional cell."], "structure": {"cell": {"a": 4.318, "c": 5.257}, "sites": [["Ba", "1a", 0, 0, 0], ["Al", "1b", "1/3", "2/3", 0.4622], ["Si", "1c", "2/3", "1/3", 0.5419], ["H", "1b", "1/3", "2/3", 0.1338]], "relaxed_in": "r²SCAN", "starting_structure": "a calculated one from the Materials Project"}, "values": {"conductivity_W_per_m_K": 5.2, "conductivity_by_axis_W_per_m_K": {"a": 5.9, "b": 5.9, "c": 4.0}, "isotopically_pure_conductivity_W_per_m_K": 5.3, "conductivity_in_100_nm_grains_W_per_m_K": 3.4, "conductivity_by_axis_within_one_100_nm_grain_W_per_m_K": {"a": 4.0, "b": 4.0, "c": 2.1}, "frequency_below_which_heat_is_carried_in_100_nm_grains_cm-1": {"50%": 71, "90%": 279}, "percent_of_heat_by_the_lowest_three_branches_in_100_nm_grains": 63, "lattice_thermal_diffusivity_mm2_per_s": 3.0, "isochoric_heat_capacity_MJ_per_m3_K": 1.73, "heat_carriers": {"median_free_path_nm": 51, "median_speed_km_per_s": 2.9, "median_lifetime_ps": 17, "percent_of_heat_capacity_that_carries_half_the_heat": 1.1}, "frequency_below_which_heat_is_carried_cm-1": {"50%": 53, "90%": 209}, "percent_of_heat_by_frequency_cm-1": {"0 to 50": 44, "50 to 100": 30, "100 to 150": 2, "150 to 200": 12, "200 to 250": 3, "250 to 300": 3, "300 to 350": 3, "over 350": 2}, "percent_of_heat_by_branch": {"1": 25, "2": 23, "3": 28, "4": 1, "5": 7, "6": 8, "7 to 12": 8}, "modes_that_carry_the_most_heat": [{"branch": 3, "at": "q = (1/17, 0, 0)", "equivalent_wavevectors": 6, "frequency_cm-1": 31, "speed_km_per_s": 5.7, "lifetime_ps": 50, "percent_of_heat": 4.6}, {"branch": 3, "at": "q = (1/17, 0, 1/13)", "equivalent_wavevectors": 6, "frequency_cm-1": 35, "speed_km_per_s": 4.7, "lifetime_ps": 50, "percent_of_heat": 2.6}, {"branch": 3, "at": "q = (0, 1/17, 1/13)", "equivalent_wavevectors": 6, "frequency_cm-1": 41, "speed_km_per_s": 5.5, "lifetime_ps": 32, "percent_of_heat": 2.3}, {"branch": 3, "at": "q = (0, 0, 1/13)", "equivalent_wavevectors": 2, "frequency_cm-1": 21, "speed_km_per_s": 4.4, "lifetime_ps": 110, "percent_of_heat": 2.0}, {"branch": 2, "at": "q = (1/17, 0, 0)", "equivalent_wavevectors": 6, "frequency_cm-1": 18, "speed_km_per_s": 3.6, "lifetime_ps": 56, "percent_of_heat": 2.0}, {"branch": 2, "at": "q = (0, 1/17, 1/13)", "equivalent_wavevectors": 6, "frequency_cm-1": 20, "speed_km_per_s": 2.8, "lifetime_ps": 93, "percent_of_heat": 1.8}, {"branch": 3, "at": "q = (1/17, 1/17, 0)", "equivalent_wavevectors": 6, "frequency_cm-1": 50, "speed_km_per_s": 4.8, "lifetime_ps": 35, "percent_of_heat": 1.7}, {"branch": 2, "at": "q = (1/17, 1/17, 1/13)", "equivalent_wavevectors": 12, "frequency_cm-1": 35, "speed_km_per_s": 3.7, "lifetime_ps": 28, "percent_of_heat": 1.5}], "heat_capacity_weighted_anharmonic_linewidth_percent_of_frequency": 2.9, "that_linewidth_without_four_phonon_scattering_percent": 1.9, "cubic_forces_at_classical_thermal_displacements_percent_of_harmonic": 28, "four_phonon_percent_of_heat_carrying_phonons_scattering": 10, "tunnelling_percent_of_conductivity": 2}, "ground_state": {"method": "r²SCAN", "program": "dft", "energy_above_hull_meV_per_atom": 0, "magnetic_order": "none"}, "notes_on_the_results": {"notes": ["The conductivity would be 1% lower in the relaxation-time approximation.", "Our own correction for the longest sound waves, which phono3py's mesh samples poorly, gives 9% of the conductivity.", "No value is given without four-phonon scattering, since it came out over three times as high or unphysical, as can happen where a mode has almost no three-phonon decay on the mesh.", "By the fitted force constants, the lowest optical mode at Γ is 139 cm⁻¹, moving the atoms mostly perpendicular to c, with 37% of its kinetic energy on Si, 34% on Al and 29% on Ba; and the lowest mode of the waves that double the cell, at L, is 74 cm⁻¹, moving the atoms mostly along c, with 95% of its kinetic energy on Ba. A mode can be low because its atoms are heavy, so these shares needn't show which atom is held most loosely.", "A separate calculation of its harmonic spectrum, by frozen waves, found no imaginary mode at its own wavevectors.", "The remaining notes are on the crystal's structure and ground state.", "At its size, the gap in r²SCAN is typically 20 to 40% too narrow, by our tests, and can be under half the real one."]}, "run_times": {"this_property": ["Drawing of randomly displaced supercells: 1 s on 4 vCPUs (Intel Xeon).", "r²SCAN single point, 148 runs: from 6 s (16 atoms, 16 k-points) to 20 s (28 atoms, 16 k-points) on 4 vCPUs (AMD EPYC), summing to 29 min.", "r²SCAN single point, 6 runs (32 atoms): from 8 s (18 k-points) to 10 s (3×3×3 k-mesh) on 16 vCPUs (AMD EPYC), summing to 52 s.", "r²SCAN DFPT permittivity and Born charges with their ground state (4 atoms, 288 k-points, 972-point k-mesh for the density and further k-points of its own for the field's response): 45 s on 4 vCPUs (AMD EPYC).", "phono3py and FourPhonon, phonon Boltzmann transport with three-phonon scattering and randomly sampled four-phonon processes, after a fit of force constants to given forces (4 atoms, 3,757 three-phonon q-points): 3.8 min on 16 vCPUs (AMD EPYC).", "Together these used 3.2 vCPU-hours."]}}